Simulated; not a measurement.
{"formula": "TiVCP", "space_group": "P-6m2", "property": "optical response and colour of a metal", "method": {"name": "r²SCAN", "program": "dft", "known_error": "In our tests on 21 metals, its reflectance near 633 nm missed the measured one by 4 percentage points in the median, but by 19 to 28 in copper, TiN and AuAl₂, and in an earlier test by 38 in VN."}, "notes": ["The spectrum is that of independent particles, without local fields or spin–orbit coupling. The free electrons' damping isn't calculated, but taken as 0.1 eV. The transitions between bands are smeared by 0.1 eV, and their lifetimes, which would smooth peaks and dips, are left out.", "A reflectance is a flat surface's at normal incidence, and the colour is that of its mirror reflection in daylight. They and ε are means over polarisations. The film is free-standing and has that mean ε, and the sunlight is AM1.5G. The sphere is far smaller than the wavelength, and a value for a range is a mean over photon energy. The dip is the lowest clear local minimum from 390 to 750 nm, and its place is only rough.", "The lowest plasmon is taken as the first energy at which ε₁ rises through zero with an ε₂ under 2, or under 5 if that zero is sharp. The strongest peak of energy loss can lie far higher. Over 8 eV ε₁ often grazes zero, so the plasmon can be many eV wide, and another zero could have counted. Its energy hasn't been tested against measurement."], "structure": {"cell": {"a": 3.124, "c": 11.11}, "sites": [["Ti", "2g", 0, 0, 0.3455], ["V", "2h", "1/3", "2/3", 0.1445], ["C", "2i", "2/3", "1/3", 0.2419], ["P", "1a", 0, 0, 0], ["P", "1d", "1/3", "2/3", 0.5]], "relaxed_in": "r²SCAN", "starting_structure": "a calculated one from the Open Quantum Materials Database"}, "values": {"unscreened_plasma_energy_of_free_electrons_eV": 2.18, "polarisation_of_plasmon_and_onset": "none, as they are those of the mean ε", "lowest_plasmon_eV": 21.6, "interband_onset_eV": null, "reflectance_percent": {"450 nm": 45, "550 nm": 51, "633 nm": 56, "650 nm": 56}, "permittivity_at_633_nm": {"ε1": 0.55, "ε2": 23}, "dip_in_reflectance": {"wavelength_nm": 430, "reflectance_percent": 43}, "interband_ε2": {"0.5 eV": 60, "0.75 eV": 50, "1 eV": 41, "1.25 eV": 35, "1.5 eV": 29, "2 eV": 22, "3 eV": 14, "5 eV": 13}, "colour_CIELAB": {"L*": 77, "a*": 3, "b*": 7, "C*": 8}, "sunlight_absorbed_by_an_opaque_piece_percent": 45, "daylight_through_a_10_nm_film_percent": 26, "width_of_hyperbolic_range_eV": 0.0, "absorption_of_a_small_sphere_in_water_um2_per_um3": {"400 to 700 nm": 13, "700 to 1350 nm": 4.2}, "mean_interband_ε2_from_800_to_2500_nm": 42}, "ground_state": {"method": "r²SCAN", "program": "dft", "energy_above_hull_meV_per_atom": 0, "magnetic_order": "none"}, "notes_on_the_results": {"notes": ["The free electrons' plasma energy is 2.18 eV (2.2 across c and 2.1 along c). The mean ε₁ first rises through zero at 0.19 eV, but with an ε₂ of 125 that is too damped to count as a plasmon. The lowest zero that is sharp, or has little loss, is the plasmon at 21.60 eV.", "Up to 8 eV, the mean ε₂ of the transitions between bands has a local peak of 17 at 3.7 eV. It is already over 1 at 0.3 eV, the lowest energy that is looked at, so no onset is given. A clear window, in which it stays under 1 just above the plasmon, is looked for only where the plasmon lies under 5 eV.", "At 633 nm, by axis, ε is 3.2 + 21i across c and −4.8 + 27i along c. Depending on the polarisation, it reflects 52% across c and 62% along c, a contrast of 9 points by the unrounded values.", "The absorption of a small sphere of it in water has no strong, clear peak between 0.5 and 5 eV, but rises to 42 μm² per μm³ by 5 eV. The sphere's plasmon needs ε₁ near −3.5 and a small ε₂.", "From 1.03 eV to 2.82 eV, ε₁ is negative for one polarisation and positive for another, and that is the widest of several such stretches. But to count as hyperbolic it has to be larger in size than ε₂ in both, and no such range is 0.05 eV wide. Within that stretch it comes nearest at 2.32 eV, where ε is 3.0 + 15i across c and −3.2 + 15i along c."]}, "run_times": {"this_property": ["r²SCAN single point with independent-particle optics (8 atoms, 784 k-points, 86 bands, k·p interpolation between the k-points): 49 s on 4 vCPUs (AMD EPYC)."]}}